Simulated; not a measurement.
{"title": "On α-AlF₃(11-20), Al(CH₃)₃ hands one CH₃ to one Al atom, and leaves with one of the surface's halogen atoms", "sort": "barrier of a ligand exchange", "process": "A model of a step in thermal atomic layer etching. Materials and reagents are varied systematically, so this pair needn't be a known or workable etch.", "equation": "F* + Al(CH₃)₃ → CH₃* + AlF(CH₃)₂", "notation": "A star marks what is bound to the surface. Each gas is the one written molecule, though some would condense or form dimers, as those of Al and Ga do strongly.", "surface": "α-AlF₃(11-20). The reacting atom is one of the top Al atoms, chosen for its low coordination. It starts with 5 F as neighbours, of which 1 F is terminal. Only paths that hand the ligand to that atom were searched.", "series": [{"series": "On fluorides and fluorinated surfaces, Al(CH₃)₃ hands one CH₃ to a metal atom, and leaves with one of the surface's halogen atoms", "what_changes": "the surface", "here": "α-AlF₃(11-20)"}, {"series": "On surfaces of AlF₃, Al(CH₃)₃ hands one CH₃ to a metal atom, and leaves with one of the surface's halogen atoms", "what_changes": "the face or the site", "here": "α-AlF₃(11-20)"}, {"series": "On α-AlF₃(11-20), a reagent hands one CH₃ to one Al atom, and leaves with one of the surface's halogen atoms", "what_changes": "the reagent", "here": "Al(CH₃)₃"}, {"series": "On α-AlF₃(11-20), M(CH₃)₃ hands one CH₃ to one Al atom, and leaves with one of the surface's halogen atoms", "what_changes": "the central atom M", "here": "Al"}, {"series": "On α-AlF₃(11-20), Al(CH₃)₂L hands one L to one Al atom, and leaves with one of the surface's halogen atoms", "what_changes": "the ligand L", "here": "CH₃"}, {"series": "On α-AlF₃(11-20), AlL₃ hands one L to one Al atom, and leaves with one of the surface's halogen atoms", "what_changes": "the ligand L", "here": "CH₃"}], "method": {"slab": "The slab was cut from the crystal, at r²SCAN+rVV10's lattice, as a stoichiometric and nonpolar one whose ending the learned potential PET-MAD chose. Both its sides were relaxed in r²SCAN+rVV10 before its lowest atoms were held. For this record DFT relaxed all but the 20 held atoms of the slab's 128 (Al₃₂F₉₆), in a periodic cell of 11.85 by 12.49 Å at 69° (1.39 nm²) that is 27.5 Å high.", "dft": "Plane-wave PAW DFT, with a cutoff of 570 eV (around which the plane waves fade out), the Γ point alone, Gaussian smearing of 0.02 eV and a dipole correction. Each gas is one molecule in a box, at the same cutoff. Structures were converged on r²SCAN+rVV10's own forces, to 0.03 eV/Å unless a doubt says otherwise, by our optimiser, in which a learned potential only chooses the next point. Each energy is then a single point with a search for lower electronic states, magnetic ones included. The values in HSE06-D3(BJ), rev-vdW-DF2, RPBE and ωB97M-V are such single points on r²SCAN+rVV10's structures, and not those methods' own minima or saddles. RPBE has no dispersion term, so can put a state that dispersion binds, as it does a large adsorbed molecule, far too high.", "search": "Paths were searched with the potential PET-MAD (PET-MAD-S 1.6, learned from r²SCAN without spin), with D3(BJ) added. From 45 choices of reacting atoms it relaxed 221 poses with the bonds half made, tried to climb from 44 of them to saddles, and drove the bonds from 20 other starts, and found 30 paths, repeats included. The choices were of these sorts: Al goes to a terminal F of the same Al atom; Al goes to a terminal F that isn't bonded to that Al atom; Al goes to a bridging F of the same Al atom; Al goes to a bridging F that isn't bonded to that Al atom. 3 of the lowest paths were then tried in DFT. The record gives one that runs downhill from the gas if there is one, and otherwise the lowest, preferring those without side reactions. Each saddle has a negative curvature in DFT, and was followed down on both sides. A lower path, or another reaction altogether, may exist. Any barrier between the gas and the path's start wasn't searched for in DFT. Where a path's products lie above its saddle, it was ranked mostly by their energy in the potential. The potential also searched for deeper bound states, from about 30 starts in which the ligand had already passed.", "zero_point_terms": "They are harmonic, from the vibrations of 19 atoms at and around the reacting bonds, with all the others held.", "warnings": "The optimiser's points go through the program's interface for dynamics, which can warn of a trajectory's energy whenever the search jumps to an unrelated structure. A real change of electronic state at a given structure shows against its single point, and is then listed as a doubt."}, "known_errors": ["This sort missed our check against the temperatures at which chlorosilanes begin to exchange Cl for F on fluoride powders, which tests only an order. Over 14 cases, the path's highest point over the free reagent in r²SCAN+rVV10 put 16 of 22 like pairs (73%) in the measured order, where the mark was 75% and chance gives 50%. No other reagent or sort of surface was tested. Si(CH₃)₄, which doesn't react, lay above SiCl₄ on 5 of the 5 fluorides that have both values, where the mark was 5 of 6. No single step's measured barrier was found.", "A search with twice the effort and another seed led DFT to a highest saddle or a product over 0.1 eV lower in 8 of 28 repeated cases (by up to 1.19 eV), and to another sort of outcome in 3. On bare oxides alone, it found a lower one in 4 of 7. A finer k-mesh changed 14 cases' energies by 0.003 eV on average (0.4% of their mean size), and by at most 0.01.", "Molecules and crystals passed our check of the changes between like cases, against measured or tabulated enthalpies, which include the vibrations that these energies lack. r²SCAN+rVV10's mean errors, with their shares of the enthalpies' mean size, were 0.17 eV (5%) for 19 sublimations of halides, 0.10 eV (9%) for 13 gaseous dimers and adducts, 0.31 eV (33%) for 9 gas reactions that each exchange two to four F for Cl (half of it from InF₃ alone) and 0.33 eV (35%) for 4 reactions that form gaseous acetylacetonates. In the first two groups its values mostly lie above the enthalpies. On r²SCAN+rVV10's structures the four shares were 4, 8, 50 and 52% in HSE06-D3(BJ); 11, 10, 39 and 46% in rev-vdW-DF2; 43, 42, 41 and 53% in RPBE; 4, 5, 35 and 24% in ωB97M-V.", "Energies are electronic ones, extrapolated to no smearing, with no zero-point, thermal or entropy terms and no spin–orbit coupling. They hold for this slab and coverage, and the slab's size wasn't varied for this case."], "reacting_bonds": {"site_and_mechanism": "Al goes to a terminal F of the same Al atom", "bonds_to_form": ["C134–Al32", "Al129–F117"], "bonds_to_break": ["Al129–C134"], "bonds_free_to_break_or_stay": ["F117–Al32"]}, "outcome": "One saddle was found on the path. This path's largest rise is from the path's end to the products apart. Off this path, a larger rise is the leaving molecule's desorption (with any later settling of the surface), after the exchange, from the most strongly bound state that a separate search found.", "values": [{"quantity": "barrier", "definition": "The energy of the saddle less that of the adsorbed complex. The path itself starts 0.20 eV above the latter, and no barrier between those two was calculated.", "eV": {"r²SCAN+rVV10": 0.31, "HSE06-D3(BJ)": 0.26, "rev-vdW-DF2": 0.21, "RPBE": 0.13, "ωB97M-V": 0.25}, "agreement": "The slab's 4 methods with dispersion span 0.10 eV, or 32% of r²SCAN+rVV10's value.", "zero_point_term_to_add_eV": {"r²SCAN+rVV10": -0.02}}, {"quantity": "saddle's energy from the gas", "definition": "The energy of the saddle less that of the reactants apart. It's negative where the saddle lies below the gas's level.", "eV": {"r²SCAN+rVV10": -1.78, "HSE06-D3(BJ)": -1.67, "rev-vdW-DF2": -1.5, "RPBE": -0.53, "ωB97M-V": -1.73}, "agreement": "The slab's 4 methods with dispersion agree on the sign, and span 0.28 eV, or 16% of r²SCAN+rVV10's value. RPBE, without dispersion, has the same sign as r²SCAN+rVV10.", "zero_point_term_to_add_eV": {"r²SCAN+rVV10": 0.09}}, {"quantity": "reverse barrier", "definition": "The energy of the saddle less that of the path's end.", "eV": {"r²SCAN+rVV10": 0.43, "HSE06-D3(BJ)": 0.41, "rev-vdW-DF2": 0.41, "RPBE": 0.4, "ωB97M-V": 0.42}, "agreement": "The slab's 4 methods with dispersion span 0.02 eV, or 5% of r²SCAN+rVV10's value.", "zero_point_term_to_add_eV": {"r²SCAN+rVV10": -0.01}}, {"quantity": "largest rise", "definition": "Each method's own largest rise from one state to a later one, between the reactants and the products, among the path's states that it calculated. In r²SCAN+rVV10 it's from the path's end to the products apart.", "eV": {"r²SCAN+rVV10": 1.91, "HSE06-D3(BJ)": 1.77, "rev-vdW-DF2": 1.56, "RPBE": 0.71, "ωB97M-V": 1.81}, "agreement": "The slab's 4 methods with dispersion span 0.35 eV, or 18% of r²SCAN+rVV10's value.", "zero_point_term_to_add_eV": {"r²SCAN+rVV10": -0.07}}, {"quantity": "adsorption energy", "definition": "The energy of the adsorbed complex less that of the reactants apart. It's negative where the gas binds. That state is a chemically bound adduct, with Al129–F117 formed. Only places near the reacting sites were searched.", "eV": {"r²SCAN+rVV10": -2.09, "HSE06-D3(BJ)": -1.93, "rev-vdW-DF2": -1.71, "RPBE": -0.66, "ωB97M-V": -1.98}, "agreement": "The slab's 4 methods with dispersion agree on the sign, and span 0.38 eV, or 18% of r²SCAN+rVV10's value. RPBE, without dispersion, has the same sign as r²SCAN+rVV10.", "zero_point_term_to_add_eV": {"r²SCAN+rVV10": 0.11}}, {"quantity": "reaction energy", "definition": "The energy of the products apart less that of the reactants apart. It's negative where the step releases energy. The surface after was relaxed from this path's end, and may not be in its lowest form.", "eV": {"r²SCAN+rVV10": -0.3, "HSE06-D3(BJ)": -0.32, "rev-vdW-DF2": -0.35, "RPBE": -0.22, "ωB97M-V": -0.34}, "agreement": "The slab's 4 methods with dispersion agree on the sign, and span 0.05 eV, or 17% of r²SCAN+rVV10's value. RPBE, without dispersion, has the same sign as r²SCAN+rVV10.", "zero_point_term_to_add_eV": {"r²SCAN+rVV10": 0.02}}, {"quantity": "reaction energy before anything leaves", "definition": "The energy of the path's end less that of the reactants apart.", "eV": {"r²SCAN+rVV10": -2.21, "HSE06-D3(BJ)": -2.09, "rev-vdW-DF2": -1.91, "RPBE": -0.93, "ωB97M-V": -2.15}, "agreement": "The slab's 4 methods with dispersion agree on the sign, and span 0.30 eV, or 14% of r²SCAN+rVV10's value. RPBE, without dispersion, has the same sign as r²SCAN+rVV10.", "zero_point_term_to_add_eV": {"r²SCAN+rVV10": 0.09}}, {"quantity": "desorption energy of what leaves", "definition": "The energy of the products apart less that of the path's end. It includes the surface's relaxation afterwards, and no barrier to it was searched for.", "eV": {"r²SCAN+rVV10": 1.91, "HSE06-D3(BJ)": 1.77, "rev-vdW-DF2": 1.56, "RPBE": 0.71, "ωB97M-V": 1.81}, "agreement": "The slab's 4 methods with dispersion agree on the sign, and span 0.35 eV, or 18% of r²SCAN+rVV10's value. RPBE, without dispersion, has the same sign as r²SCAN+rVV10.", "zero_point_term_to_add_eV": {"r²SCAN+rVV10": -0.07}}, {"quantity": "energy of the deepest bound state that a separate search found", "definition": "From the reactants apart. The potential proposed it, and DFT relaxed it. The way into it wasn't calculated. In it the exchange is done, and the molecule that is to leave is still adsorbed. It has the bonds Al31–F117 1.81, Al32–C134 1.93, F117–Al129 1.78, F120–Al129 1.88, Al129–C130 1.93 and Al129–C138 1.94 Å.", "eV": {"r²SCAN+rVV10": -2.79, "HSE06-D3(BJ)": -2.65, "rev-vdW-DF2": -2.45, "RPBE": -1.43, "ωB97M-V": -2.74}, "agreement": "The slab's 4 methods with dispersion agree on the sign, and span 0.34 eV, or 12% of r²SCAN+rVV10's value. RPBE, without dispersion, has the same sign as r²SCAN+rVV10."}, {"quantity": "rise from that state", "definition": "The energy of the leaving gas and the surface after the step, less that state's. It is the leaving molecule's desorption (with any later settling of the surface), after the exchange, from the most strongly bound state that a separate search found. It matters only if the molecule reaches that state. The other values count from the path's own states.", "eV": {"r²SCAN+rVV10": 2.49, "HSE06-D3(BJ)": 2.33, "rev-vdW-DF2": 2.1, "RPBE": 1.21, "ωB97M-V": 2.39}, "agreement": "The slab's 4 methods with dispersion span 0.39 eV, or 16% of r²SCAN+rVV10's value."}], "rate_constants": {"about": "log₁₀ of rates in s⁻¹ over one saddle at one site, by harmonic transition-state theory. Each takes its method's energies, and r²SCAN+rVV10's quantum vibrations of the atoms that the zero-point terms cover, with those under 50 cm⁻¹ raised to that. The spread is that of the methods with dispersion. It isn't the whole error, since tunnelling, other paths, anharmonic motion and the other atoms' entropy are left out. None is given where a barrier is too low for the theory, or from a molecule that the method binds by under 3kT. They haven't been checked against measurements, and aren't rates of growth or etching.", "tables": [{"of": "From the adsorbed complex over the saddle. The molecule can desorb instead, so this doesn't rank gases by how readily they react. The products lie above this saddle, so the whole step can be far slower.", "rates": [{"celsius": 150, "log10_per_second": {"r²SCAN+rVV10": 9.6, "HSE06-D3(BJ)": 10.1, "rev-vdW-DF2": 10.7, "RPBE": 11.7, "ωB97M-V": 10.2}, "spread_in_decades": 1.1}, {"celsius": 250, "log10_per_second": {"r²SCAN+rVV10": 10.3, "HSE06-D3(BJ)": 10.7, "rev-vdW-DF2": 11.2, "RPBE": 12.0, "ωB97M-V": 10.8}, "spread_in_decades": 0.9}, {"celsius": 350, "log10_per_second": {"r²SCAN+rVV10": 10.7, "HSE06-D3(BJ)": 11.1, "rev-vdW-DF2": 11.5, "RPBE": 12.2, "ωB97M-V": 11.2}, "spread_in_decades": 0.8}]}, {"of": "Backwards from the path's end over the saddle. The molecule can desorb instead, so this doesn't rank gases by how readily they react.", "rates": [{"celsius": 150, "log10_per_second": {"r²SCAN+rVV10": 7.4, "HSE06-D3(BJ)": 7.6, "rev-vdW-DF2": 7.7, "RPBE": 7.8, "ωB97M-V": 7.5}, "spread_in_decades": 0.3}, {"celsius": 250, "log10_per_second": {"r²SCAN+rVV10": 8.4, "HSE06-D3(BJ)": 8.6, "rev-vdW-DF2": 8.6, "RPBE": 8.7, "ωB97M-V": 8.4}, "spread_in_decades": 0.2}, {"celsius": 350, "log10_per_second": {"r²SCAN+rVV10": 9.1, "HSE06-D3(BJ)": 9.2, "rev-vdW-DF2": 9.2, "RPBE": 9.3, "ωB97M-V": 9.1}, "spread_in_decades": 0.1}]}]}, "notes": ["The bond Al129–F117 is already made at the path's start, so the reagent is chemically bound there, and any barrier to that bond's forming is unknown."], "states": {"about": "All of these are r²SCAN+rVV10's, unless a key names another method. An atom's number is its place in the cell, and a bonded neighbour is any atom within about 1.3 times the sum of the covalent radii, which at a saddle can be a mere contact. Energies count from the surface before the step, with any arriving gas far away. An imaginary wavenumber is from DFT's curvature along a direction that the optimiser's model gave, so its size is a lower limit. Stiff vibrations are the harmonic ones above 1300 cm⁻¹, of the atoms around the reacting bonds alone. A slab's gap and edges are those of the whole thin slab at its k-points, surface states and underside included, so they aren't the material's own. Where a molecule has no bound empty level, its LUMO is a state of its box. The dipole is the whole cell's, and is positive where its positive end is on top.", "in_order": [{"state": "the surface before the step", "is": "a minimum", "lengths_Å": {"F117–Al32": 1.64}, "bonded_neighbours_Å": {"Al32": "F117 1.64, F90 1.76, F87 1.79, F86 1.81, F102 1.83", "F117": "Al32 1.64"}, "bader_charges_e": {"Al32": 2.65, "F117": -0.86}, "gap_eV": {"r²SCAN+rVV10": 7.12, "HSE06-D3(BJ)": 8.54}, "band_edges_from_the_vacuum_eV": {"r²SCAN+rVV10": {"highest_filled": -10.54, "lowest_empty": -3.43}, "HSE06-D3(BJ)": {"highest_filled": -11.74, "lowest_empty": -3.2}}, "dipole_e_Å": 0.0}, {"state": "the arriving gas", "is": "a molecule of AlC₃H₉", "lengths_Å": {"Al129–C134": 1.95}, "bonded_neighbours_Å": {"Al129": "C130 1.95, C134 1.95, C138 1.95", "C134": "H136 1.09, H135 1.09, H137 1.10, Al129 1.95"}, "bader_charges_e": {"Al129": 2.35, "C134": -0.75}, "homo_lumo_gap_eV": {"r²SCAN+rVV10": 5.76, "HSE06-D3(BJ)": 6.42}}, {"state": "the adsorbed complex", "is": "a minimum off the path, the lowest that was found with the gas whole, which may lie at another site", "energy_eV": -2.09, "lengths_Å": {"Al129–C134": 2.12, "Al129–F117": 1.81, "C134–Al32": 2.09}, "bonded_neighbours_Å": {"Al32": "F86 1.81, F102 1.83, F117 1.84, F87 1.84, F90 1.84, C134 2.09", "F117": "Al129 1.81, Al32 1.84", "Al129": "F117 1.81, C138 1.93, C130 1.97, C134 2.12", "C134": "H136 1.09, H137 1.10, H135 1.10, Al32 2.09, Al129 2.12"}, "bader_charges_e": {"Al32": 2.62, "F117": -0.92, "Al129": 2.44, "C134": -0.94, "sum over the atoms from the gas": 0.15}, "gap_eV": {"r²SCAN+rVV10": 5.01, "HSE06-D3(BJ)": 5.91}, "dipole_e_Å": 0.77}, {"state": "the path's start", "is": "a minimum", "energy_eV": -1.88, "lengths_Å": {"C134–Al32": 2.06, "Al129–F117": 1.83, "Al129–C134": 2.2, "F117–Al32": 1.82}}, {"state": "the saddle", "is": "a saddle", "energy_eV": -1.78, "lengths_Å": {"C134–Al32": 1.99, "Al129–F117": 1.79, "Al129–C134": 2.57, "F117–Al32": 1.86}, "angles_deg": {"Al129–C134–Al32": 79, "F117–Al32–C134": 93, "C134–Al129–F117": 77, "Al32–F117–Al129": 108}, "imaginary_wavenumber_per_cm": 82, "bonded_neighbours_Å": {"Al32": "F86 1.85, F102 1.86, F117 1.86, F87 1.86, F90 1.89, C134 1.99", "F117": "Al129 1.79, Al32 1.86", "Al129": "F117 1.79, C130 1.93, C138 1.94", "C134": "H136 1.09, H137 1.10, H135 1.11, Al32 1.99"}, "bader_charges_e": {"Al32": 2.6, "F117": -0.93, "Al129": 2.41, "C134": -0.77}, "gap_eV": {"r²SCAN+rVV10": 4.41, "HSE06-D3(BJ)": 5.28}, "dipole_e_Å": 0.58}, {"state": "the path's end", "is": "a minimum", "energy_eV": -2.21, "lengths_Å": {"C134–Al32": 1.95, "Al129–F117": 1.8, "Al129–C134": 3.69, "F117–Al32": 1.85}, "bonded_neighbours_Å": {"Al32": "F117 1.85, F86 1.87, F102 1.88, F87 1.89, F90 1.96, C134 1.95", "F117": "Al129 1.80, Al32 1.85", "Al129": "F117 1.80, F119 1.90, C130 1.93, C138 1.94", "C134": "H137 1.09, H135 1.09, H136 1.09, Al32 1.95"}, "bader_charges_e": {"Al32": 2.59, "F117": -0.92, "Al129": 2.46, "C134": -0.7}, "gap_eV": {"r²SCAN+rVV10": 4.03, "HSE06-D3(BJ)": 4.9}, "dipole_e_Å": 0.43, "other_bonds_since_the_reactants": "F119–Al129 formed"}, {"state": "the surface after the step", "is": "a minimum", "lengths_Å": {"C134–Al32": 1.93}, "stiff_vibrations_per_cm": [1446, 1457, 3009, 3080, 3106], "bonded_neighbours_Å": {"Al32": "F90 1.79, F87 1.82, F86 1.85, F102 1.88, C134 1.93", "C134": "H136 1.09, H137 1.09, H135 1.10, Al32 1.93"}, "bader_charges_e": {"Al32": 2.55, "C134": -0.77}, "gap_eV": {"r²SCAN+rVV10": 5.4, "HSE06-D3(BJ)": 6.34}, "band_edges_from_the_vacuum_eV": {"r²SCAN+rVV10": {"highest_filled": -8.5, "lowest_empty": -3.1}, "HSE06-D3(BJ)": {"highest_filled": -9.21, "lowest_empty": -2.87}}, "dipole_e_Å": 0.25}, {"state": "the leaving gas", "is": "a molecule of AlC₂H₆F", "lengths_Å": {"Al129–F117": 1.66}, "bonded_neighbours_Å": {"F117": "Al129 1.66", "Al129": "F117 1.66, C138 1.94, C130 1.94"}, "bader_charges_e": {"F117": -0.89, "Al129": 2.41}, "homo_lumo_gap_eV": {"r²SCAN+rVV10": 6.15, "HSE06-D3(BJ)": 6.7}}]}, "structures": {"about": "Positions in Å of the reacting groups and the atoms that hold them, with the vacuum along +z. The minima and saddles are r²SCAN+rVV10's. The slab is periodic in its plane, so two bonded atoms may be printed a cell apart.", "the path's start": "Al32 2.18 5.81 14.57; F86 1.28 7.38 14.84; F87 0.77 5.21 13.54; F90 2.78 6.63 13.01; F102 3.15 4.35 14.01; F117 3.66 6.47 15.40; F119 6.95 8.66 15.86; Al129 3.15 6.11 17.13; C130 4.47 4.95 17.93; H131 4.65 4.02 17.38; H132 5.43 5.47 18.01; H133 4.19 4.66 18.95; C134 1.42 5.03 16.31; H135 1.79 4.54 17.23; H136 0.52 5.58 16.59; H137 1.09 4.10 15.82; C138 2.44 7.75 17.87; H139 2.96 8.62 17.47; H140 1.38 7.90 17.66; H141 2.56 7.80 18.96", "the saddle": "Al32 2.21 5.79 14.57; F86 1.35 7.41 14.81; F87 0.76 5.21 13.55; F90 2.76 6.61 12.95; F102 3.11 4.31 13.93; F117 3.83 6.42 15.21; F119 5.95 8.17 16.05; Al129 3.70 6.54 16.99; C130 4.86 5.40 18.01; H131 5.04 4.43 17.53; H132 5.83 5.88 18.14; H133 4.45 5.21 19.00; C134 1.63 5.15 16.37; H135 2.31 4.90 17.20; H136 0.82 5.76 16.78; H137 1.21 4.16 16.19; C138 2.83 8.21 17.46; H139 3.01 8.98 16.70; H140 1.74 8.11 17.56; H141 3.21 8.60 18.40", "the path's end": "Al32 2.13 5.75 14.65; F86 1.30 7.42 14.87; F87 0.73 5.26 13.48; F90 2.75 6.62 13.00; F102 3.11 4.31 13.92; F117 3.73 6.41 15.32; F119 5.69 8.04 15.97; Al129 4.28 7.14 16.87; C130 5.05 5.84 18.07; H131 5.14 4.86 17.60; H132 6.05 6.13 18.39; H133 4.44 5.72 18.96; C134 1.38 4.94 16.25; H135 2.01 5.05 17.13; H136 0.41 5.40 16.50; H137 1.20 3.87 16.16; C138 3.01 8.54 17.29; H139 2.82 9.24 16.48; H140 2.04 8.10 17.57; H141 3.33 9.15 18.14", "the deeper bound state": "Al31 -0.14 -0.06 14.53; Al32 2.17 5.84 14.49; F86 1.19 7.32 14.85; F87 0.76 5.14 13.63; F90 2.81 6.66 13.05; F102 3.10 4.28 13.85; F117 0.70 0.83 15.85; F120 2.80 2.50 15.55; Al129 2.07 1.35 16.85; C130 1.46 2.53 18.25; H131 0.76 3.28 17.87; H132 0.92 1.98 19.02; H133 2.28 3.05 18.75; C134 3.02 5.69 16.22; H135 4.09 5.44 16.15; H136 2.94 6.61 16.81; H137 2.56 4.90 16.83; C138 3.35 -0.11 16.94; H139 3.04 -0.89 17.64; H140 3.46 -0.62 15.98; H141 4.34 0.22 17.26"}, "run_times": ["search for a molecule's low forms with the learned potential OrbMol-v2, 2 runs (10 to 13 atoms): 18 s each on 8 vCPUs (AMD EPYC).", "search for the step's paths with the learned potential PET-MAD and D3(BJ) (141 atoms): 4,976 s on 16 vCPUs (AMD EPYC).", "r²SCAN+rVV10 relaxation, with the learned potential PET-MAD choosing the steps, 10 runs (128 to 141 atoms): 46 to 1,249 s each on 16 vCPUs (AMD EPYC, Intel Xeon).", "r²SCAN+rVV10 single point, with a search for lower electronic states, 13 runs (128 to 141 atoms): 59 to 193 s each on 16 vCPUs (AMD EPYC, Intel Xeon, Intel Xeon Platinum 8488C).", "r²SCAN+rVV10 relaxation of a molecule in the DFT code, with the learned potential PET-MAD choosing the steps, 3 runs (10 to 13 atoms): 21 to 69 s each on 8 vCPUs (AMD EPYC, Intel Xeon).", "r²SCAN+rVV10 single point of a molecule in the DFT code, with a search for lower electronic states, 5 runs (10 to 13 atoms): 26 to 99 s each on 8 vCPUs (AMD EPYC, Intel Xeon).", "r²SCAN+rVV10 search for saddles and their ends in the DFT code, with the learned potential PET-MAD choosing the steps (141 atoms): 800 s on 16 vCPUs (AMD EPYC).", "rev-vdW-DF2 single point of a molecule in the DFT code, with a search for lower electronic states, 4 runs (10 to 13 atoms): 19 to 50 s each on 8 vCPUs (AMD EPYC, Intel Xeon).", "RPBE single point of a molecule in the DFT code, with a search for lower electronic states, 4 runs (10 to 13 atoms): 11 to 24 s each on 8 vCPUs (AMD EPYC, Intel Xeon).", "HSE06-D3(BJ) single point of a molecule in the DFT code, with a search for lower electronic states, 4 runs (10 to 13 atoms): 29 to 73 s each on 8 vCPUs (AMD EPYC, Intel Xeon).", "ωB97M-V single point of a molecule in the DFT code, with a search for lower electronic states, 2 runs (10 to 13 atoms): 118 to 209 s each on 8 vCPUs (AMD EPYC, Intel Xeon).", "rev-vdW-DF2 single point, with a search for lower electronic states, 4 runs (128 to 141 atoms): 40 to 53 s each on 16 vCPUs (AMD EPYC, Intel Xeon).", "RPBE single point, with a search for lower electronic states, 4 runs (128 to 141 atoms): 21 to 82 s each on 16 vCPUs (AMD EPYC, Intel Xeon).", "HSE06-D3(BJ) single point, with a search for lower electronic states (128 atoms): 358 s on 16 vCPUs (AMD EPYC).", "ωB97M-V single point, with a search for lower electronic states (128 atoms): 562 s on 16 vCPUs (AMD EPYC).", "rev-vdW-DF2 single points on 4 structures in the DFT code, with a search for lower electronic states (141 atoms): 285 s on 16 vCPUs (Intel Xeon).", "RPBE single points on 4 structures in the DFT code, with a search for lower electronic states (141 atoms): 135 s on 16 vCPUs (AMD EPYC).", "HSE06-D3(BJ) single points on 4 structures in the DFT code, with a search for lower electronic states (141 atoms): 2,530 s on 16 vCPUs (Intel Xeon).", "ωB97M-V single points on 4 structures in the DFT code, with a search for lower electronic states (141 atoms): 2,308 s on 16 vCPUs (AMD EPYC).", "r²SCAN+rVV10 force constants by finite differences in the DFT code, 5 runs (128 to 141 atoms): 521 to 3,065 s each on 16 vCPUs (AMD EPYC, Intel Xeon).", "r²SCAN+rVV10 force constants by finite differences in the DFT code, 2 runs (10 to 13 atoms): 507 to 621 s each on 8 vCPUs (AMD EPYC, Intel Xeon).", "search for bound states with the learned potential PET-MAD and D3(BJ) (141 atoms): 384 s on 16 vCPUs (Intel Xeon).", "HSE06-D3(BJ) single point, with a search for lower electronic states (141 atoms): 19 s on one H100.", "ωB97M-V single point, with a search for lower electronic states (141 atoms): 32 s on one H100.", "HSE06-D3(BJ) single point, with a search for lower electronic states, 2 runs (128 to 131 atoms): 11 to 13 s each on one H200.", "ωB97M-V single point, with a search for lower electronic states, 2 runs (128 to 131 atoms): 24 to 27 s each on one H200.", "search for low forms with the learned potential PET-MAD and D3(BJ) (131 atoms): 1,022 s on 16 vCPUs (AMD EPYC).", "r²SCAN+rVV10 relaxation of a molecule in the DFT code, with the learned potential OrbMol-v2 choosing the steps, 2 runs (10 to 13 atoms): 20 to 28 s each on 16 vCPUs (AMD EPYC).", "a run of the DFT code that needed more memory, 2 runs (10 to 13 atoms): 31 to 49 s each on 8 vCPUs (AMD EPYC).", "ωB97M-V single point of a molecule in the DFT code, with a search for lower electronic states, 2 runs (10 to 13 atoms): 19 s each on one H200."]}